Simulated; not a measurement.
{"film": "amorphous ZrSiO₄", "guest": "Ge", "charge": "+2", "method": "Plane-wave PAW DFT in our DFT code, at Γ, in fixed periodic cells with one added atom of the guest. Many starts were proposed by a learned potential, and r²SCAN found every structure here, with a cutoff of 330 eV, coarse grids and a held total spin. Energies are single points at those structures, with a free spin and the program's search for lower electronic states, in r²SCAN, r²SCAN+rVV10 and PBEsol at 570 eV, and in HSE06 and DD-PBE0 at 510 eV. (The cutoffs are smooth, and the program's warnings quote their upper ends, 10% higher.) Another method may prefer another site, spin or path than r²SCAN's. DD-PBE0 is PBE0 with 1/ε∞ of exact exchange, here 0.3. A full shell with a wide gap was tested for a magnetic state only in r²SCAN. There is no spin–orbit coupling, and no thermal or zero-point term. A cell's highest filled and lowest empty Kohn–Sham levels are given where they lie at the guest, shifted for its images, which can put them outside the gap.", "cells": "The film is modelled by 6 periodic cells, with no surface, which were chosen from 8 for a low energy, a wide gap and few dangling bonds. First the learned potential PET-MAD-S 1.6 quenched them from the melt at a median rate of about 70 K/ps, with springs to keep hot anions from pairing. r²SCAN, in an earlier build of our DFT code, then aged each by keeping whichever of over 100 local disturbances lowered it, and r²SCAN+rVV10 relaxed it to zero stress. This record uses 2 of them.", "check_against_measurements": "This film and charge haven't been checked. In the method's main check, which it missed, singly charged ions' barriers in SiO₂ and As₂Se₃ were about a quarter too low. Six looser comparisons were from 56% too low to 31% too high, and four disputed or doubtful measurements were missed by factors of 2 to 9.", "known_errors": "Cells' barriers scatter by a median 21% of their mean. A missed chain leaves a barrier too high, and a missed site too low. Searched twice as hard from another seed, 11 barriers under 2.8 eV moved by a mean of 7% (37% at worst). Higher ones are usually too high: 11 moved by a mean of 12% (39% at worst), mostly downwards. The RPA, at r²SCAN's structures, differed from 113 full shells' barriers by a mean of 4%, and VASP's r²SCAN from 14 barriers by 1%. In cells four times as large, 9 barriers at charge +1 moved by a mean of 1.4%, and 3 other saddles weren't found again. Real films have rarer and deeper traps, and other defects, than a few small cells do.", "film_alone": {"atoms_in_a_cell": {"O": 72, "Si": 18, "Zr": 18}, "density_g_per_cm3": 3.84, "r²SCAN_permittivity_at_Γ_as_a_median_of_three_cells": {"static": 10.43, "optical": 3.29}, "gap_at_Γ_eV": {"r²SCAN": 4.34, "r²SCAN+rVV10": 4.32, "PBEsol": 3.81, "HSE06": 5.51, "DD-PBE0": 6.78}}, "definitions": "A cell's barrier is the highest top on the lowest chain of hops found that takes the guest from its lowest site to a site at least 10 Å away, and counts from the lowest site. The search, in r²SCAN, pulled the guest from the low sites in many directions, ran elastic bands between some of them, converged the saddles that mattered, and relaxed to both sides of each. The other methods were run only at the first site and r²SCAN's one or two highest tops, so they can miss their own highest. It's that atom's own barrier, with no field and no other defect. The charge is the whole cell's, and the barrier has no correction for its images. The film's strain energy is that of its atoms as they stand, with the guest taken away, over the untouched film. Its lasting change compares the last site with the first, each emptied and relaxed. Two of the film's atoms count as bonded up to 0.33 Å over their covalent radii's sum, unless both are Si, Ge, B or P and they share two or more N, O or C neighbours. A bond is listed as broken or made only if their distance also changes by over 0.5 Å, and a metal's contacts with metals, Si or Ge aren't listed.", "this_charge's_mean_energy_over_the_stablest_at_mid-gap_eV": {"r²SCAN": 0.0, "HSE06": 0.0}, "mean_barrier_eV": {"r²SCAN": 2.74, "r²SCAN+rVV10": 2.73, "PBEsol": 2.43, "HSE06": 2.66, "DD-PBE0": 2.67}, "methods_spread_percent_of_r²SCAN's": 11, "methods_agree_on_the_cells'_order": true, "rates": {"about": "log₁₀ of the rate a second of such a move, from each method's mean barrier, with an assumed prefactor of 10¹³ a second, no field, and the film and the charge unchanged. An error of 0.2 eV is 1.5 powers of ten at 400 °C.", "100 °C": {"r²SCAN": -24.0, "r²SCAN+rVV10": -23.9, "PBEsol": -19.8, "HSE06": -22.9, "DD-PBE0": -23.1, "r²SCAN's_slowest_and_fastest_cells": [-27.7, -20.2]}, "400 °C": {"r²SCAN": -7.5, "r²SCAN+rVV10": -7.4, "PBEsol": -5.2, "HSE06": -6.9, "DD-PBE0": -7.0, "r²SCAN's_slowest_and_fastest_cells": [-9.6, -5.4]}}, "by_cell": {"cell 1": {"search": "3 paths that a learned potential proposed, 168 pulls and 8 bands met 105 sites and 21 converged saddles, in 7,763 force calls, of which the last 3,979 gained little or nothing.", "barrier_eV": {"r²SCAN": 2.46, "r²SCAN+rVV10": 2.44, "PBEsol": 2.11, "HSE06": 2.44, "DD-PBE0": 2.45}, "r²SCAN": {"lowest_site": {"film's_bonds_changed": {"broken": {"Zr–O": 7}, "made": {"Zr–O": 6}}, "neighbours_Å": "O 1.80, O 1.94", "guest's_Bader_charge_e": 1.39, "cell's_moment_μB": 0, "highest_filled_level": {"over_the_film's_valence_edge_eV": -0.25, "share_on_the_guest": 0.34}, "film's_strain_energy_eV": 3.53, "atoms_within_3.6_Å_of_the_guest_xyz": "O -1.26 0.61 -1.12; O -0.40 1.59 1.02; O 1.87 -1.72 -1.49; O -0.78 -2.80 0.94; Zr -2.09 2.42 -0.22; Si -0.09 1.97 2.59; O -2.13 -1.24 2.20; O 1.03 -1.10 3.14"}, "highest_top": {"distance_from_the_lowest_site_Å": 4.4, "film's_bonds_changed_since_then": {"broken": {"Zr–O": 5}, "made": {"Zr–O": 5}}, "neighbours_Å": "O 1.89, O 1.96, O 2.01", "guest's_Bader_charge_e": 1.34, "cell's_moment_μB": 0, "highest_filled_level": {"over_the_film's_valence_edge_eV": 0.86, "share_on_the_guest": 0.41}, "film's_strain_energy_eV": 5.0, "atoms_within_3.6_Å_of_the_guest_xyz": "O 0.61 -1.14 -1.38; O -0.13 -1.23 1.52; O 1.99 0.21 0.25; O -2.13 0.78 1.27; O 1.27 2.35 -1.10; O 0.85 1.57 2.30; Zr 2.09 0.52 -2.01; O -1.65 2.25 -0.97; Zr 1.74 -1.92 1.64; Si 0.62 -2.75 -1.39; Si -2.73 1.73 0.08; Zr 2.00 2.40 0.92; Zr -2.00 -0.81 2.63; O 0.60 0.57 -3.33; O 1.60 -3.20 -0.14"}, "hops": [{"top_eV": 0.61, "neighbours_at_the_top_Å": "O 1.79, O 1.90", "next_site_eV": 0.28, "neighbours_there_Å": "O 1.84, O 1.84, O 2.06, Zr 2.81", "guest_moves_Å": 2.4, "film's_largest_move_Å": 1.9, "lesser_sites_passed": 2}, {"top_eV": 2.37, "neighbours_at_the_top_Å": "O 1.87, O 1.92, O 2.45", "next_site_eV": 1.95, "neighbours_there_Å": "O 1.87, O 1.96, O 2.09", "guest_moves_Å": 1.7, "film's_largest_move_Å": 1.2, "lesser_sites_passed": 1}, {"top_eV": 2.46, "neighbours_at_the_top_Å": "O 1.89, O 1.96, O 2.01", "next_site_eV": 0.49, "neighbours_there_Å": "O 1.93, O 1.97, O 2.11", "guest_moves_Å": 2.0, "film's_largest_move_Å": 1.6}, {"top_eV": 0.93, "neighbours_at_the_top_Å": "O 1.93, O 1.98, O 2.30, O 2.41", "next_site_eV": 0.49, "neighbours_there_Å": "O 1.89, O 1.98, O 2.16", "guest_moves_Å": 0.6, "film's_largest_move_Å": 1.9, "lesser_sites_passed": 2}, {"top_eV": 1.95, "neighbours_at_the_top_Å": "O 1.76, O 2.29, O 2.33, Zr 3.00", "next_site_eV": 0.57, "neighbours_there_Å": "O 2.00, O 2.07, O 2.12", "guest_moves_Å": 4.8, "film's_largest_move_Å": 0.7, "lesser_sites_passed": 3}], "film's_bonds_changed_at_the_end": {"broken": {"Zr–O": 7}, "made": {"Zr–O": 12}}, "lasting_change_in_the_film_eV": -1.06}}, "cell 2": {"search": "8 paths that a learned potential proposed, 217 pulls and 4 bands met 121 sites and 34 converged saddles, in 8,733 force calls, of which the last 4,913 gained little or nothing.", "barrier_eV": {"r²SCAN": 3.01, "r²SCAN+rVV10": 3.02, "PBEsol": 2.74, "HSE06": 2.88, "DD-PBE0": 2.9}, "r²SCAN": {"lowest_site": {"film's_bonds_changed": "none", "neighbours_Å": "O 1.82, O 1.93", "guest's_Bader_charge_e": 1.4, "cell's_moment_μB": 0, "highest_filled_level": {"over_the_film's_valence_edge_eV": -0.33, "share_on_the_guest": 0.39}, "film's_strain_energy_eV": 2.21, "atoms_within_3.6_Å_of_the_guest_xyz": "O 0.27 -0.32 1.77; O 1.49 1.22 -0.02; O 1.78 -0.90 -1.46; Si 0.56 -1.22 -2.45; O -0.49 -2.22 -1.72; O -2.08 1.07 1.83; O -1.62 2.47 -0.41; Si 1.55 2.48 0.99; Si -1.50 2.44 1.17; O -0.17 0.07 -3.09; O 0.05 2.80 1.51; O 3.13 -0.58 1.27; Zr 3.36 0.19 -0.73; Zr -1.36 -0.56 3.21; O 0.79 2.43 -2.46"}, "highest_top": {"distance_from_the_lowest_site_Å": 9.4, "film's_bonds_changed_since_then": {"broken": {"Si–O": 1}, "made": {"Si–O": 1}}, "neighbours_Å": "O 1.85, O 1.87, O 2.46", "guest's_Bader_charge_e": 1.4, "cell's_moment_μB": 0, "highest_filled_level": {"over_the_film's_valence_edge_eV": 0.08, "share_on_the_guest": 0.36}, "film's_strain_energy_eV": 3.56, "atoms_within_3.6_Å_of_the_guest_xyz": "O 0.73 0.16 -1.69; O 1.45 -0.54 1.04; O 1.50 1.92 0.30; O -2.30 0.88 0.71; O -0.41 0.66 2.49; Si 0.75 -0.46 2.48; Si -0.50 -0.40 -2.64; O -0.66 -1.91 -2.09; O -1.81 0.48 -2.28; Si -2.01 0.53 2.22; O 1.49 -2.65 -0.57; Zr 2.32 1.50 -1.58; O 3.15 -0.33 -1.09; Si 0.21 -3.11 -1.37; O 0.10 -1.91 2.84; Zr -3.41 0.63 -0.90"}, "hops": [{"top_eV": 1.38, "neighbours_at_the_top_Å": "O 2.04, O 2.15", "next_site_eV": 0.58, "neighbours_there_Å": "O 1.94, O 1.97, O 2.15", "guest_moves_Å": 2.4, "film's_largest_move_Å": 1.3, "lesser_sites_passed": 2}, {"top_eV": 2.05, "neighbours_at_the_top_Å": "O 1.88, O 2.31, O 2.42", "next_site_eV": 1.02, "neighbours_there_Å": "O 1.92, O 2.01, O 2.08", "guest_moves_Å": 5.3, "film's_largest_move_Å": 2.0, "lesser_sites_passed": 6}, {"top_eV": 1.99, "neighbours_at_the_top_Å": "O 1.97, O 1.99", "next_site_eV": 1.53, "neighbours_there_Å": "O 1.96, O 1.99, O 2.14", "guest_moves_Å": 2.8, "film's_largest_move_Å": 1.3, "lesser_sites_passed": 3}, {"top_eV": 2.08, "neighbours_at_the_top_Å": "O 2.05, O 2.22, O 2.25, O 2.45", "next_site_eV": 1.63, "neighbours_there_Å": "O 1.94, O 1.94, O 2.13", "guest_moves_Å": 0.4, "film's_largest_move_Å": 1.0, "lesser_sites_passed": 3}, {"top_eV": 2.39, "neighbours_at_the_top_Å": "O 1.91, O 1.95", "next_site_eV": 1.29, "neighbours_there_Å": "O 1.93, O 2.03, O 2.23", "guest_moves_Å": 1.0, "film's_largest_move_Å": 1.1}, {"top_eV": 3.01, "neighbours_at_the_top_Å": "O 1.85, O 1.87, O 2.46", "next_site_eV": 1.75, "neighbours_there_Å": "O 1.86, O 1.97, O 2.12", "guest_moves_Å": 3.2, "film's_largest_move_Å": 0.8, "lesser_sites_passed": 1}], "film's_bonds_changed_at_the_end": {"broken": {"Si–O": 1}, "made": {"Si–O": 1}}, "lasting_change_in_the_film_eV": 0.52}}}, "doubts": ["Some of these results are doubtful; see the notes after them."], "notes_on_the_results": {"doubts": ["In cell 1 the guest leaves the film damaged, so a lower way probably exists, which may be a collective one."]}, "run_times": ["further relaxations at one charge, in r²SCAN at the searches' cutoff, in our DFT code, 2 runs (109 atoms): 79 to 83 s each on one H100.", "a stretch of the search for hops, in r²SCAN at the searches' cutoff, in our DFT code, 4 runs (109 atoms): 331 to 524 s each on one H100.", "searches for saddles and their ends with a learned potential, and not DFT, 4 runs (109 atoms): 95 to 308 s each on one shared H100.", "saddles from proposed paths, in r²SCAN at the searches' cutoff, in our DFT code, 2 runs (109 atoms): 85 to 102 s each on one H100.", "bands that could complete a lower chain, in r²SCAN at the searches' cutoff, in our DFT code (109 atoms): 72 s on one H100.", "single points in r²SCAN, with the search for lower states, in our DFT code, 8 runs (108 to 109 atoms): 132 to 769 s each on 8 vCPUs (AMD EPYC 9755).", "single points in r²SCAN, then r²SCAN+rVV10, then PBEsol, with the search for lower states, in our DFT code, 5 runs (109 atoms): 130 to 236 s each on 8 vCPUs (AMD EPYC 9755).", "single points in HSE06, then DD-PBE0, with the search for lower states, in our DFT code, 5 runs (109 atoms): 16 to 24 s each on one H100.", "relaxations of the film with the guest taken out, in r²SCAN at the searches' cutoff, in our DFT code, 2 runs (108 atoms): 139 to 234 s each on 4 vCPUs (AMD EPYC 9755)."]}